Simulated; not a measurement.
{"formula": "TlPt3O4", "space_group": "Fm-3m", "property": "elastic stiffness", "method": {"name": "r²SCAN, from the stresses under strains of about 1% with the atoms relaxed, at 0 K", "program": "dft", "known_error": "In our tests of r²SCAN on semiconductors and insulators without moments, the bulk modulus was typically 6% from the measured one (167 crystals), and the shear modulus 4%, mostly too high (57)."}, "notes": ["The constants are the independent ones, in Voigt's notation.", "The first three moduli are a polycrystal's, as Hill's means of Reuss's and Voigt's bounds, and they give the sound speeds and the Debye temperature. The hydrostatic bulk modulus is a single crystal's, in the limit of zero pressure. The minimum conductivity is Cahill's estimate of what vibrations alone would carry in the same solid fully disordered, at high temperature, and isn't the crystal's.", "An elastically stable crystal can still have unstable vibrations.", "The values leave out spin–orbit coupling.", "The remaining notes are on the crystal's structure and ground state.", "In our tests on compounds of Rh, Ir, Pd, Pt or Au with oxygen or a halogen, the gap in r²SCAN was typically 30 to 50% narrower than HSE06's, which may itself be too wide.", "With spin–orbit coupling a gap in r²SCAN is usually too narrow, so it needn't be nearer the real one than the gap without."], "structure": {"cell": {"a": 9.686}, "sites": [["Tl", "4a", 0, 0, 0], ["Tl", "4b", 0.5, 0.5, 0.5], ["Pt", "24d", 0, 0.25, 0.25], ["O", "32f", 0.1426, 0.1426, 0.1426]], "relaxed_in": "r²SCAN", "starting_structure": "a calculated one from the Materials Project"}, "values": {"bulk_modulus_GPa": 179, "shear_modulus_GPa": 47.7, "young_modulus_GPa": 131, "poisson_ratio": 0.38, "elastically_stable": true, "elastic_constants_GPa": {"C11": 229, "C12": 155, "C44": 56.4}, "density_g_per_cm3": 12.5, "hydrostatic_bulk_modulus_GPa": 179, "bulk_modulus_bounds_GPa": [179, 179], "shear_modulus_bounds_GPa": [46.7, 48.7], "universal_anisotropy_index": 0.21, "bulk_over_shear_modulus": 3.76, "young_moduli_along_x_y_z_GPa": [104, 104, 104], "linear_compressibilities_along_x_y_z_per_TPa": [1.86, 1.86, 1.86], "longitudinal_sound_speed_km_per_s": 4.41, "transverse_sound_speed_km_per_s": 1.96, "mean_sound_speed_km_per_s": 2.21, "debye_temperature_K": 271, "minimum_lattice_thermal_conductivity_W_per_m_K": 0.79}, "ground_state": {"method": "r²SCAN", "program": "dft", "energy_above_hull_meV_per_atom": 0, "magnetic_order": "none"}, "run_times": {"this_property": ["r²SCAN relaxation in a fixed cell for the elastic constants, 2 runs (16 atoms, 5×5×5 k-mesh): 13 s (3 steps) and 15 s (4 steps) on 16 vCPUs (Intel Xeon)."]}}